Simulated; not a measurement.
{"formula": "Ti3PtN", "space_group": "Pm-3m", "property": "Bader charges", "method": {"name": "r²SCAN, with Bader's analysis of the density", "program": "our DFT code", "known_error": "In our tests on over 100 crystals, our DFT code's and VASP's mean charges of an element differed by 0.01 e in the median, and by about 0.3 e at most, in perchlorates, where our DFT code's match a calculation with all the electrons."}, "notes": ["A Bader charge is not an oxidation state: in a salt it's usually smaller, and in an alloy it also counts how the atoms share the space.", "Our own script averages the atoms' charges, and gives any maximum of the density on a bond between two like atoms of a non-metal or metalloid to those atoms.", "Electrons between the atoms, as in an electride, count as an atom's unless the density has a maximum there.", "The values leave out spin–orbit coupling."], "structure": {"cell": {"a": 4.08}, "sites": [["Ti", "3c", 0, 0.5, 0.5], ["Pt", "1a", 0, 0, 0], ["N", "1b", 0.5, 0.5, 0.5]], "relaxed_in": "r²SCAN", "starting_structure": "a calculated one from the Alexandria database"}, "values": {"mean_charges_e": {"Ti": 1.53, "Pt": -2.62, "N": -1.98}, "mean_basin_volumes_Å3": {"Ti": 9.5, "Pt": 28.5, "N": 10.8}}, "ground_state": {"method": "r²SCAN", "program": "our DFT code", "energy_above_hull_meV_per_atom": 18, "magnetic_order": "none"}, "notes_on_the_results": {"notes": ["The remaining notes are on the crystal's structure and ground state.", "The crystal lies 18 meV per atom above another structure of this formula, one from Alexandria in space group R-3c."]}, "run_times": {"this_property": ["Our DFT code, r²SCAN single point with Bader charges (5 atoms, 1,372 k-points): 7 s on 4 vCPUs (AMD EPYC)."]}}